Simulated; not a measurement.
{"formula": "Zr3PdPt2ZnIn2", "space_group": "Amm2", "property": "plasma frequency and Fermi velocity", "method": {"name": "r²SCAN", "program": "The DFT code and BoltzTraP2 26.3.1", "known_error": "In our tests on 28 metals, its plasma frequencies missed the measured ones by 13% in the median and were mostly too high, most of all in the magnets Fe and FeSn, at 1.7 and 2.6 times the measured."}, "notes": ["BoltzTraP2 interpolated the bands from 539 irreducible k-points. The sums over the Fermi surface are at 300 K, without spin–orbit coupling. The plasma frequency is Drude's, unscreened. All electrons are taken to have one mean free path λ, which isn't calculated. Correlations that make electrons heavier are left out."], "caution": "Some of these results are doubtful; see the notes after them.", "structure": {"cell": {"a": 3.494, "b": 12.963, "c": 7.452}, "sites": [["Zr", "2a", 0, 0, 0], ["Zr", "4d", 0, 0.1933, 0.3741], ["Pd", "2a", 0, 0, 0.5626], ["Pt", "4e", 0.5, 0.1654, 0.0883], ["Zn", "2b", 0.5, 0, 0.3094], ["In", "4e", 0.5, 0.1308, 0.7173]], "relaxed_in": "r²SCAN", "starting_structure": "a calculated one from the Open Quantum Materials Database"}, "values": {"plasma_frequency_eV": 3.04, "rms_fermi_velocity_1e5_m_per_s": 4.91, "resistivity_times_mean_free_path_1e-16_ohm_m2": 28.6, "lowest_plasma_frequency_eV": 0.93, "highest_plasma_frequency_eV": 5.07, "resistivity_times_mean_free_path_along_best_axis_1e-16_ohm_m2": 10.7, "resistivity_times_mean_free_path_along_worst_axis_1e-16_ohm_m2": 202}, "ground_state": {"method": "r²SCAN", "program": "dft", "energy_above_hull_meV_per_atom": 0, "magnetic_order": "none"}, "notes_on_the_results": {"notes": ["The plasma frequency is 5.07 eV along a, 1.08 along c and 0.93 along b, with a root mean square of 3.04. On their own k-mesh, these sums have 0.27 states per eV and atom at the Fermi level.", "The resistivity times λ is 10.7 × 10⁻¹⁶ Ω m² along a, 151 along c and 202 along b, with a harmonic mean of 28.6.", "Its free electrons move almost only along one direction. Such a metal often opens a gap by a Peierls distortion, which needs a larger cell or less symmetry than the relaxation allows."]}, "run_times": {"this_property": ["r²SCAN single point with band energies (9 atoms, 256 k-points, bands at 84 k-points): 35 s on 4 vCPUs (AMD EPYC).", "r²SCAN single point with band energies, 4 runs (9 atoms, 256 k-points): from 18 s (bands at 215 k-points) to 28 s (bands at 539 k-points) on 16 vCPUs (AMD EPYC), summing to 94 s.", "BoltzTraP2, band interpolation and Boltzmann transport, 3 runs (9 atoms, 5 bands): from 4 s (84 irreducible k-points) to 4 s (539 irreducible k-points) on 4 vCPUs (Intel Xeon), summing to 12 s.", "Together these used 28 vCPU-minutes."]}}